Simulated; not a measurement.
{"title": "Ge (second layer) + Si (top layer) → Ge (top layer) + Si (second layer), on H-covered Si(001)-2×1, strained by +3.0% in its plane", "sort": "direct exchange between the top two layers", "process": "epitaxy on Si from the vapour, or its doping, pretreatment or contamination", "equation": "Ge (second layer) + Si (top layer) → Ge (top layer) + Si (second layer)", "surface": "H-covered Si(001)-2×1, strained by +3.0% in its plane: rows of dimers, eight to a cell. Each dangling bond bears H.", "series": [{"series": "direct exchange between the top two layers, as the strain changes (dopant: Ge; crystal: Si; face: (001)-2×1; cover: H)", "what_changes": "the strain", "here": "strained by +3.0% in its plane"}, {"series": "direct exchange between the top two layers, as the cover changes (dopant: Ge; crystal: Si; face: (001)-2×1; strain: strained by +3.0% in its plane)", "what_changes": "the cover", "here": "H"}, {"series": "direct exchange between the top two layers, as the dopant changes (crystal: Si; face: (001)-2×1; cover: H; strain: strained by +3.0% in its plane)", "what_changes": "the dopant", "here": "Ge"}], "method": {"slab": "The slab has 7 atomic layers, and was built, before its strain, at the bulk's r²SCAN+rVV10 lattice constants. Its lowest two layers are held, as is the underside's ending of H. The top's reconstruction and cover were chosen, and weren't tested against others. For this record DFT relaxed all but the 64 held atoms of the slab's 160 (GeSi₁₁₁H₄₈), in a periodic cell of 15.84 by 15.84 Å at 90° (2.51 nm²) that is 22.5 Å high.", "dft": "Plane-wave PAW DFT in our DFT code, with a cutoff of 510 eV (around which the plane waves fade out), the single k-point (0.25, 0.25), Gaussian smearing of 0.02 eV and a dipole correction. Structures were converged on r²SCAN+rVV10's own forces, to 0.03 eV/Å unless a doubt says otherwise, by our optimiser, in which a learned potential only chooses the next point. Each energy is then a single point with a search for lower electronic states, magnetic ones included. The values in HSE06-D3(BJ), rev-vdW-DF2 and RPBE are such single points on r²SCAN+rVV10's structures, and not those methods' own minima or saddles. RPBE has no dispersion term, so can put a state that dispersion binds, as it does a large adsorbed molecule, far too high.", "search": "Paths were searched with the potential PET-MAD (PET-MAD-S 1.6, learned from r²SCAN without spin), with D3(BJ) added. It relaxed 32 chains of images to 2 given ends, and found 29 paths, repeats included. 6 of the lowest paths were then tried in DFT. The record gives one that runs downhill from the gas if there is one, and otherwise the lowest, preferring those without side reactions. Each saddle has a negative curvature in DFT, and was followed down on both sides. A lower path, or another reaction altogether, may exist.", "clusters": "A value “on a cluster” is the slab's in HSE06-D3(BJ), plus the named method's less HSE06-D3(BJ)'s on H30GeSi25, which is cut from each structure around the reacting atoms, with H on its 24 cut bonds. A gas is its own cluster. Those runs are our DFT code's, all-electron and scalar-relativistic, with the functionals in x2c-TZVPPall with added diffuse functions, and with no counterpoise correction. Whatever the cluster leaves out, such as most of a molecule's binding by dispersion, stays the hybrid's. As a test of the cut, the change from r²SCAN+rVV10 to HSE06-D3(BJ) in the barrier differs by 0.05 eV between cluster and slab, or 1% of that value.", "zero_point_terms": "They are harmonic, from the vibrations of 10 atoms at and around the reacting bonds, with all the others held. Each is for r²SCAN+rVV10's own states, and needn't suit a method whose value is between others.", "warnings": "The optimiser's points go through the program's interface for dynamics, which can warn of a trajectory's energy whenever the search jumps to an unrelated structure. A real change of electronic state at a given structure shows against its single point, and is then listed as a doubt."}, "known_errors": ["This sort of step hasn't been checked against measurements. Where 17 of our saddles' energies from the gas were set against experiments, mostly for small molecules on silicon and metals, r²SCAN+rVV10 was off by 0.38 eV on average (70% of their mean size), and too low in 16. On the same structures the error was 0.30 eV (55%) in rev-vdW-DF2, 0.28 eV (51%) in RPBE.", "In 94 random steps of this kind, a second search with two to four times the tries found a path more than 0.1 eV lower, or one with no barrier, in 6, where barriers averaged 1.0 eV. Six slower ones hadn't ended, and neither search can find a mechanism that wasn't among its routes.", "On our structures, mostly of non-metals, VASP's single points repeated 133 of r²SCAN+rVV10's barriers to 0.008 eV on average (1% of their mean size), and 159 reaction energies to 0.012 eV (1%). A finer k-mesh moved such values by under 0.01 eV on average (under 1%), and by 0.17 eV at most.", "Energies are electronic ones, extrapolated to no smearing, with no zero-point, thermal or entropy terms and no spin–orbit coupling. They hold for this slab and coverage, and the slab's size wasn't varied for this case."], "reacting_bonds": {"site_and_mechanism": "the two bonded atoms swap places directly, with no adatom or vacancy to help"}, "outcome": "4 saddles were found on the path.", "values": [{"quantity": "barrier", "definition": "The energy of saddle 3 less that of the surface before the step. It's the path's largest rise from a minimum to a later saddle.", "eV": {"r²SCAN+rVV10": 3.64, "HSE06-D3(BJ)": 3.65, "rev-vdW-DF2": 3.24, "RPBE": 3.34, "ωB97M-V on a cluster": 4.0}, "agreement": "The slab's 3 methods with dispersion span 0.41 eV, or 11% of r²SCAN+rVV10's value.", "zero_point_term_to_add_eV": {"r²SCAN+rVV10": -0.14}}, {"quantity": "reverse barrier", "definition": "The energy of saddle 3 less that of the path's end. It's the largest such rise on the way back from the path's end.", "eV": {"r²SCAN+rVV10": 3.51, "HSE06-D3(BJ)": 3.53, "rev-vdW-DF2": 3.12, "RPBE": 3.23, "ωB97M-V on a cluster": 3.84}, "agreement": "The slab's 3 methods with dispersion span 0.41 eV, or 12% of r²SCAN+rVV10's value.", "zero_point_term_to_add_eV": {"r²SCAN+rVV10": -0.14}}, {"quantity": "reaction energy", "definition": "The energy of the path's end less that of the surface before the step. It's negative where the step releases energy. The product is the minimum in which this path ends, and may not be the lowest.", "eV": {"r²SCAN+rVV10": 0.13, "HSE06-D3(BJ)": 0.12, "rev-vdW-DF2": 0.12, "RPBE": 0.11, "ωB97M-V on a cluster": 0.16}, "agreement": "The slab's 3 methods with dispersion agree on the sign, and span 0.01 eV, or 8% of r²SCAN+rVV10's value. RPBE, without dispersion, has the same sign as r²SCAN+rVV10.", "zero_point_term_to_add_eV": {"r²SCAN+rVV10": -0.01}}], "rate_constants": {"about": "log₁₀ of rates in s⁻¹ over one saddle at one site, by harmonic transition-state theory. Each takes its method's energies, and r²SCAN+rVV10's quantum vibrations of the atoms that the zero-point terms cover, with those under 50 cm⁻¹ raised to that. The spread is that of the methods with dispersion. It isn't the whole error, since tunnelling, other paths, anharmonic motion and the other atoms' entropy are left out. None is given where a barrier is too low for the theory, or from a molecule that the method binds by under 3kT. They haven't been checked against measurements, and aren't rates of growth or etching.", "tables": [{"of": "From the surface before the step over saddle 3.", "rates": [{"celsius": 400, "log10_per_second": {"r²SCAN+rVV10": -12.4, "HSE06-D3(BJ)": -12.5, "rev-vdW-DF2": -9.4, "RPBE": -10.1, "ωB97M-V on a cluster": -15.1}, "spread_in_decades": 5.7}, {"celsius": 600, "log10_per_second": {"r²SCAN+rVV10": -6.3, "HSE06-D3(BJ)": -6.3, "rev-vdW-DF2": -4.0, "RPBE": -4.5, "ωB97M-V on a cluster": -8.4}, "spread_in_decades": 4.4}, {"celsius": 800, "log10_per_second": {"r²SCAN+rVV10": -2.4, "HSE06-D3(BJ)": -2.5, "rev-vdW-DF2": -0.6, "RPBE": -1.0, "ωB97M-V on a cluster": -4.1}, "spread_in_decades": 3.5}, {"celsius": 1000, "log10_per_second": {"r²SCAN+rVV10": 0.2, "HSE06-D3(BJ)": 0.2, "rev-vdW-DF2": 1.8, "RPBE": 1.4, "ωB97M-V on a cluster": -1.2}, "spread_in_decades": 3.0}]}, {"of": "Backwards from the path's end over saddle 3.", "rates": [{"celsius": 400, "log10_per_second": {"r²SCAN+rVV10": -11.5, "HSE06-D3(BJ)": -11.6, "rev-vdW-DF2": -8.6, "RPBE": -9.4, "ωB97M-V on a cluster": -14.0}, "spread_in_decades": 5.4}, {"celsius": 600, "log10_per_second": {"r²SCAN+rVV10": -5.6, "HSE06-D3(BJ)": -5.7, "rev-vdW-DF2": -3.3, "RPBE": -4.0, "ωB97M-V on a cluster": -7.5}, "spread_in_decades": 4.2}, {"celsius": 800, "log10_per_second": {"r²SCAN+rVV10": -1.9, "HSE06-D3(BJ)": -2.0, "rev-vdW-DF2": 0.0, "RPBE": -0.5, "ωB97M-V on a cluster": -3.4}, "spread_in_decades": 3.4}, {"celsius": 1000, "log10_per_second": {"r²SCAN+rVV10": 0.7, "HSE06-D3(BJ)": 0.6, "rev-vdW-DF2": 2.2, "RPBE": 1.8, "ωB97M-V on a cluster": -0.6}, "spread_in_decades": 2.8}]}]}, "notes": ["HSE06-D3(BJ)'s values, and those on a cluster that build on them, are less sure, since the program warned of saddle 4 (dispersion reference change).", "ωB97M-V on a cluster gave no energy for saddle 1. A closed shell or a doublet on the cluster can't stand for the slab's spin."], "states": {"about": "All of these are r²SCAN+rVV10's, unless a key names another method. An atom's number is its place in the cell, and a bonded neighbour is any atom within about 1.3 times the sum of the covalent radii, which at a saddle can be a mere contact. Energies count from the surface before the step, with any arriving gas far away. An imaginary wavenumber is from DFT's curvature along a direction that the optimiser's model gave, so its size is a lower limit. Stiff vibrations are the harmonic ones above 1300 cm⁻¹, of the atoms around the reacting bonds alone. Bader's charges are left out where their basins were doubtful, and on a slab with covalent bonds between like atoms, where their signs can mislead. Löwdin's are on another scale, and are too positive by the electrons that their orbitals miss, as their mean shows. Atoms' moments are Hirshfeld's. A slab's gap and edges are those of the whole thin slab at its k-points, surface states and underside included, so they aren't the material's own. Those points omit Γ, so they can overstate even the slab's gap, and serve only to compare states. The dipole is the whole cell's, and is positive where its positive end is on top.", "in_order": [{"state": "the surface before the step", "is": "a minimum", "energy_eV": 0.0, "stiff_vibrations_per_cm": [2150, 2155, 2158], "bonded_neighbours_Å": {"Si11": "H159 1.49, Si27 2.38, Si12 2.42, Ge23 2.43", "Ge23": "Si39 2.41, Si11 2.43, Si7 2.43, Si38 2.46"}, "loewdin_charges_e": {"Si11": 0.17, "Ge23": -0.09, "mean of all atoms": 0.04}, "gap_eV": {"r²SCAN+rVV10": 1.65, "HSE06-D3(BJ)": 2.1}, "band_edges_from_the_vacuum_eV": {"r²SCAN+rVV10": {"highest_filled": -5.43, "lowest_empty": -3.78}, "HSE06-D3(BJ)": {"highest_filled": -5.67, "lowest_empty": -3.57}}, "dipole_e_Å": 0.15}, {"state": "the path's start", "is": "a minimum", "energy_eV": 0.0}, {"state": "saddle 1", "is": "a saddle", "energy_eV": 3.15, "imaginary_wavenumber_per_cm": 194, "stiff_vibrations_per_cm": [1935, 2145, 2159], "bonded_neighbours_Å": {"Si11": "Ge23 2.33, Si12 2.36, Si39 2.42, Si27 2.81", "Ge23": "Si11 2.33, Si7 2.41, Si38 2.44"}, "loewdin_charges_e": {"Si11": 0.08, "Ge23": -0.09, "mean of all atoms": 0.04}, "moments_muB": {"cell": 0.0, "Ge23": -0.35, "Si11": 0.17}, "gap_eV": {"r²SCAN+rVV10": 0.36, "HSE06-D3(BJ)": 0.6}, "dipole_e_Å": 0.16, "other_bonds_since_the_reactants": "Si11–Si39 and Si27–H159 formed, and Si11–H159 and Ge23–Si39 parted"}, {"state": "intermediate 1", "is": "a minimum", "energy_eV": 2.57, "other_bonds_since_the_reactants": "Si7–Si11, Si11–Si39 and Si27–H159 formed, and Si11–Si27, Si11–H159 and Ge23–Si39 parted"}, {"state": "saddle 2", "is": "a saddle", "energy_eV": 2.78, "imaginary_wavenumber_per_cm": 60, "stiff_vibrations_per_cm": [2053, 2152, 2154], "bonded_neighbours_Å": {"Si11": "Si39 2.32, Si7 2.45, Si12 2.47, Ge23 2.33", "Ge23": "Si11 2.33, Si38 2.48"}, "loewdin_charges_e": {"Si11": 0.07, "Ge23": 0.04, "mean of all atoms": 0.04}, "gap_eV": {"r²SCAN+rVV10": 1.31, "HSE06-D3(BJ)": 1.79}, "dipole_e_Å": 0.12, "other_bonds_since_the_reactants": "Si7–Si11, Si11–Si39 and Si27–H159 formed, and Si7–Ge23, Si11–Si27, Si11–H159 and Ge23–Si39 parted"}, {"state": "intermediate 2", "is": "a minimum", "energy_eV": 2.71, "other_bonds_since_the_reactants": "Si7–Si11, Si11–Si39 and Si27–H159 formed, and Si7–Ge23, Si11–Si27, Si11–H159 and Ge23–Si39 parted"}, {"state": "saddle 3", "is": "a saddle", "energy_eV": 3.64, "imaginary_wavenumber_per_cm": 673, "stiff_vibrations_per_cm": [2143, 2157], "bonded_neighbours_Å": {"Si11": "Si39 2.33, Si7 2.38, Si12 2.73, Ge23 2.37", "Ge23": "Si11 2.37, Si38 2.51, Si27 2.76"}, "loewdin_charges_e": {"Si11": 0.09, "Ge23": 0.0, "mean of all atoms": 0.04}, "gap_eV": {"r²SCAN+rVV10": 1.03, "HSE06-D3(BJ)": 1.42}, "dipole_e_Å": 0.14, "other_bonds_since_the_reactants": "Si7–Si11, Si11–Si39, Si12–H159, Ge23–Si27 and Si27–H159 formed, and Si7–Ge23, Si11–Si27, Si11–H159 and Ge23–Si39 parted"}, {"state": "intermediate 3", "is": "a minimum", "energy_eV": 1.13, "other_bonds_since_the_reactants": "Si7–Si11, Si11–Si38, Si11–Si39, Si12–H159, Ge23–Si27 and Ge23–H159 formed, and Si7–Ge23, Si11–Si12, Si11–Si27, Si11–H159, Ge23–Si38 and Ge23–Si39 parted"}, {"state": "saddle 4", "is": "a saddle", "energy_eV": 1.45, "imaginary_wavenumber_per_cm": 552, "stiff_vibrations_per_cm": [1781, 2130, 2153], "bonded_neighbours_Å": {"Si11": "Si39 2.36, Si7 2.38, Si38 2.43, Ge23 2.44", "Ge23": "H159 1.60, Si11 2.44, Si27 2.44, Si12 2.91"}, "loewdin_charges_e": {"Si11": 0.05, "Ge23": -0.07, "mean of all atoms": 0.04}, "gap_eV": {"r²SCAN+rVV10": 1.49, "HSE06-D3(BJ)": 1.87}, "dipole_e_Å": 0.13, "other_bonds_since_the_reactants": "Si7–Si11, Si11–Si38, Si11–Si39, Si12–Ge23, Ge23–Si27 and Ge23–H159 formed, and Si7–Ge23, Si11–Si12, Si11–Si27, Si11–H159, Ge23–Si38 and Ge23–Si39 parted"}, {"state": "the path's end", "is": "a minimum", "energy_eV": 0.13, "stiff_vibrations_per_cm": [2054, 2153, 2156], "bonded_neighbours_Å": {"Si11": "Si39 2.37, Si7 2.38, Si38 2.42, Ge23 2.43", "Ge23": "H159 1.54, Si27 2.43, Si11 2.43, Si12 2.46"}, "loewdin_charges_e": {"Si11": 0.04, "Ge23": 0.03, "mean of all atoms": 0.04}, "gap_eV": {"r²SCAN+rVV10": 1.65, "HSE06-D3(BJ)": 2.1}, "dipole_e_Å": 0.15, "other_bonds_since_the_reactants": "Si7–Si11, Si11–Si38, Si11–Si39, Si12–Ge23, Ge23–Si27 and Ge23–H159 formed, and Si7–Ge23, Si11–Si12, Si11–Si27, Si11–H159, Ge23–Si38 and Ge23–Si39 parted"}]}, "structures": {"about": "Positions in Å of the reacting groups and the atoms that hold them, with the vacuum along +z. The slab is periodic in its plane, so two bonded atoms may be printed a cell apart. The minima and saddles are r²SCAN+rVV10's.", "the path's start": "Si7 8.70 3.92 14.80; Si11 8.70 7.95 14.80; Si12 11.12 7.92 14.78; Ge23 8.03 5.94 13.63; Si27 8.05 9.91 13.60; Si38 5.91 5.94 12.39; Si39 9.91 5.94 12.11; H159 8.22 7.96 16.22", "saddle 1": "Si7 8.72 3.79 14.87; Si11 9.05 7.42 13.82; Si12 11.19 7.85 14.74; Ge23 7.49 5.75 14.21; Si27 8.00 10.01 13.56; Si38 5.86 5.87 12.40; Si39 10.01 6.00 12.11; H159 7.98 9.09 14.77", "saddle 2": "Si7 9.01 4.04 14.90; Si11 9.07 6.36 14.11; Si12 11.12 7.59 14.74; Ge23 6.81 6.59 14.63; Si27 7.91 10.08 13.57; Si38 5.82 5.98 12.44; Si39 10.13 5.91 12.10; H159 7.87 8.98 14.59", "saddle 3": "Si7 8.91 3.93 14.89; Si11 8.75 6.14 14.03; Si12 10.86 7.76 14.66; Ge23 6.80 7.45 14.29; Si27 8.08 9.79 13.58; Si38 5.79 6.05 12.46; Si39 10.07 5.93 12.11; H159 9.19 8.60 14.33", "saddle 4": "Si7 8.68 3.94 14.78; Si11 8.06 5.91 13.59; Si12 11.14 7.92 14.76; Ge23 8.24 7.92 14.97; Si27 8.06 9.92 13.59; Si38 5.94 5.93 12.40; Si39 9.89 5.94 12.11; H159 9.55 7.92 15.89", "the path's end": "Si7 8.69 3.95 14.77; Si11 8.04 5.92 13.59; Si12 11.14 7.92 14.78; Ge23 8.68 7.92 14.81; Si27 8.04 9.92 13.59; Si38 5.94 5.94 12.40; Si39 9.90 5.94 12.12; H159 8.18 7.92 16.26"}, "run_times": ["r²SCAN+rVV10 relaxation in our DFT code, with the learned potential PET-MAD choosing the steps, 4 runs (160 atoms): 45 to 55 s each on 16 vCPUs (AMD EPYC).", "r²SCAN+rVV10 single point in our DFT code, with a search for lower electronic states, 22 runs (160 atoms): 80 to 513 s each on 16 vCPUs (AMD EPYC, Intel Xeon).", "search for the step's paths with the learned potential PET-MAD and D3(BJ) (160 atoms): 5,354 s on 16 vCPUs (Intel Xeon).", "r²SCAN+rVV10 search for saddles and their ends in our DFT code, with the learned potential PET-MAD choosing the steps, 2 runs (160 atoms): 3,668 to 12,386 s each on 16 vCPUs (AMD EPYC).", "rev-vdW-DF2 single point in our DFT code, with a search for lower electronic states (160 atoms): 103 s on 16 vCPUs (AMD EPYC).", "RPBE single point in our DFT code, with a search for lower electronic states (160 atoms): 64 s on 16 vCPUs (AMD EPYC).", "HSE06-D3(BJ) single point in our DFT code, with a search for lower electronic states (160 atoms): 20 s on one H200.", "rev-vdW-DF2 single points on 5 structures in our DFT code, with a search for lower electronic states (160 atoms): 579 s on 16 vCPUs (AMD EPYC).", "RPBE single points on 5 structures in our DFT code, with a search for lower electronic states (160 atoms): 478 s on 16 vCPUs (AMD EPYC).", "HSE06-D3(BJ) single points on 5 structures in our DFT code, with a search for lower electronic states (160 atoms): 94 s on one H200.", "r²SCAN+rVV10 force constants by finite differences in our DFT code, 6 runs (160 atoms): 629 to 3,435 s each on 16 vCPUs (AMD EPYC, Intel Xeon).", "single points of a molecule or a capped cluster in HSE06-D3(BJ), ωB97M-V, r²SCAN+rVV10, in a triple-zeta basis, in our DFT code, 5 runs (56 atoms): 133 to 149 s each on 16 vCPUs (AMD EPYC)."]}